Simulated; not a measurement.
{"formula": "Ta2NbTe2Se4", "space_group": "P3m1", "property": "relaxed structure and formation energy", "method": {"name": "r²SCAN+rVV10", "program": "dft", "known_error": "On layered crystals in our tests, it missed measured formation enthalpies by 0.08 eV per atom and volumes by 1.9% on average. Its competing phases and elements may have used any of our builds. Put on one zero, their energies agreed within 0.13 meV per atom in nine of ten, but about one magnetic run in fifty ended in another state."}, "notes": ["A learned potential took the relaxation's first steps, and DFT finished it. No distortion of lower symmetry was looked for, except any that an order of spins or orbitals brings, so the crystal may be unstable against one.", "The values with spin–orbit coupling rest on a further run, with no atom moved and the spins started along c. All the others leave it out.", "The hull is built from a list of measured and predicted phases of these elements, in the same method. Most of those were relaxed by a learned potential and then loosely by DFT, which in a few left the potential's cell as it was.", "In our tests the cohesive energies of 22 transition metals missed by 0.4 eV per atom on average, and a compound carries its elements' errors in proportion.", "The states at the Fermi level are averaged over about 0.1 eV.", "A label such as Ta1 counts that element's sites, in the structure's order.", "The formation energy is relative to bcc Ta, bcc Nb, trigonal Te and trigonal Se.", "Our list of phases has no other structure of this formula, so none was compared.", "r²SCAN+rVV10 can give a metal moments that are too large, or that the real one lacks, and can choose the wrong order."], "caution": "Some of these results are doubtful; see the notes after them.", "structure": {"cell": {"a": 3.519, "c": 20.756}, "sites": [["Ta", "1a", 0, 0, 0], ["Ta", "1b", "1/3", "2/3", 0.3113], ["Nb", "1a", 0, 0, 0.6412], ["Te", "1b", "1/3", "2/3", 0.5499], ["Te", "1b", "1/3", "2/3", 0.7327], ["Se", "1a", 0, 0, 0.2321], ["Se", "1a", 0, 0, 0.3907], ["Se", "1b", "1/3", "2/3", 0.0793], ["Se", "1b", "1/3", "2/3", 0.9206]], "relaxed_in": "r²SCAN+rVV10", "before_relaxation": {"source": "a calculated one from the Alexandria database", "space_group": "P3m1", "cell": {"a": 3.513, "c": 22.097}, "sites": [["Ta", "1a", 0, 0, 0], ["Ta", "1b", "1/3", "2/3", 0.3157], ["Nb", "1a", 0, 0, 0.6449], ["Te", "1b", "1/3", "2/3", 0.5571], ["Te", "1b", "1/3", "2/3", 0.7327], ["Se", "1a", 0, 0, 0.2403], ["Se", "1a", 0, 0, 0.391], ["Se", "1b", "1/3", "2/3", 0.0753], ["Se", "1b", "1/3", "2/3", 0.9246]]}}, "values": {"formation_energy_eV_per_atom": -0.771, "energy_above_hull_meV_per_atom": 37, "cohesive_energy_eV_per_atom": 5.13, "band_gap_eV": 0.0, "states_at_fermi_level_per_eV_per_atom": 0.44, "unenhanced_sommerfeld_coefficient_mJ_per_K2_per_mol_of_atoms": 1.04, "density_g_per_cm3": 7.65, "volume_Å3_per_atom": 24.74, "magnetic_order": "antiferromagnetic", "kind_of_order_is_decided_in_this_method": false, "net_moment_μB_per_formula_unit": 0.0, "formation_energy_with_spin_orbit_eV_per_atom": -0.768, "band_gap_with_spin_orbit_eV": 0.0, "states_at_fermi_level_with_spin_orbit_per_eV_per_atom": 0.48, "dimensions_of_bonding": 2, "is_polar": true, "nearest_neighbours_Å": {"Ta–Se": 2.61, "Nb–Te": 2.78}, "neighbours": {"Ta1 and Ta2": "6 Se at 2.61 to 2.62 Å and 6 Ta at 3.52 Å [TaSe₆ trigonal prism]", "Nb": "6 Te at 2.78 Å and 6 Nb at 3.52 Å [NbTe₆ trigonal prism]", "Te1 and Te2": "3 Nb at 2.78 Å", "Se1, Se2, Se3 and Se4": "3 Ta at 2.61 to 2.62 Å"}, "lowest_mixture_of_other_formulas": [{"formula": "TaSe2", "space_group": "P6_3/mmc", "share_of_atoms": 0.667, "formation_energy_eV_per_atom": -0.938, "structure_is_from": "the Materials Project"}, {"formula": "NbTe2", "space_group": "C2/m", "share_of_atoms": 0.333, "formation_energy_eV_per_atom": -0.547, "structure_is_from": "the Materials Project"}], "energy_above_that_mixture_meV_per_atom": 37}, "notes_on_the_results": {"notes": ["Through its 6 Se, each Ta shares edges with 6 Ta. Through its 6 Te, Nb shares edges with 6 Nb.", "The strongest bonds, judged by their lengths, form layers, and the shortest contact between those is Se–Se at 3.77 Å.", "The magnetic order is undecided, since the lowest states are too close to rank with confidence."]}, "run_times": {"relaxation_and_ground_state": ["The learned potential PET-MAD, first guess at the structure, which DFT may not use (9 atoms): 12 s on 4 vCPUs (Intel Xeon).", "r²SCAN+rVV10 single point, 6 runs (9 atoms): from 14 s (200 k-points, light settings) to 39 s (200 k-points, spin-polarised, light settings) on 4 vCPUs (AMD EPYC), summing to 2.9 min.", "r²SCAN+rVV10 single point, 14 runs (spin-polarised, light settings): from 13 s (18 atoms, 100 k-points) to 2.6 min (36 atoms, 72 k-points) on 16 vCPUs, summing to 7.9 min.", "r²SCAN+rVV10 relaxation, 4 runs (spin-polarised): from 31 s (9 atoms, 450 k-points, 2 steps) to 69 s (18 atoms, 225 k-points, 4 steps) on 16 vCPUs (AMD EPYC), summing to 2.8 min.", "r²SCAN+rVV10 single point with band energies (18 atoms, 225 k-points, bands at 68 k-points, spin-polarised): 67 s on 16 vCPUs (AMD EPYC).", "r²SCAN+rVV10 single point with density of states (18 atoms, 64 k-points, 512-point k-mesh for the density of states, spin-polarised): 41 s on 16 vCPUs (AMD EPYC).", "r²SCAN+rVV10+SOC single point with density of states (18 atoms, 64 k-points, 512-point k-mesh for the density of states): 77 s on 16 vCPUs (AMD EPYC).", "Together these used 3.9 vCPU-hours."]}}